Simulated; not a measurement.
{"formula": "SrCa(O2)2", "space_group": "C2", "property": "spontaneous polarisation and its reversal", "method": {"name": "r²SCAN, by the Berry phase along a path from a relaxed non-polar structure, at 0 K", "program": "The DFT code, with our own scripts for that structure, the path, the branch and the barrier", "known_error": "In our tests on 22 ferroelectric phases, the polarisation at 0 K was typically 28% from the one measured at finite temperature and usually too high, by half or more in all five with barriers under 5 meV per atom. At worst it was 6.6 times the measured one in SrBi₂Ta₂O₉ and 3.5 times in Sn₂P₂S₆, or 1.9 and 2.3 times other published values, which we took up only after seeing those misses. No measurement tests the barrier or the field."}, "notes": ["The polarisation is the change from the reference, a non-polar structure halfway to the reversed crystal, on the one branch that the Berry phase follows over 7 points of a path from there to the crystal, which are interpolated and not relaxed. It is the charge that this route carries, and one that moves other atoms, or turns whole molecules, can give another size or the opposite sign.", "The reference was relaxed with its symmetry held, and is given with its own axes, origin and order of sites.", "The ideal field comes from the path's steepest slope of the energy against the polarisation, with the whole crystal turning over at once. Real crystals switch at far lower fields, by moving the walls between domains, if they don't break down first.", "The remaining notes are on the crystal's structure and ground state.", "The gap in r²SCAN is typically 20 to 30% too narrow, by our tests."], "caution": "Some of these results are doubtful; see the notes after them.", "structure": {"cell": {"a": 7.007, "b": 3.729, "c": 7.23, "beta": 118.41}, "sites": [["Sr", "2a", 0, 0, 0], ["Ca", "2b", 0, 0.2979, 0.5], ["O", "4c", 0.2297, -0.0021, 0.8198], ["O", "4c", 0.2503, 0.7996, 0.6507]], "relaxed_in": "r²SCAN", "starting_structure": "a calculated one from the Open Quantum Materials Database"}, "values": {"spontaneous_polarisation_μC_per_cm2": 1.4, "switching_barrier_upper_bound_meV_per_atom": 36.4, "polar_well_depth_upper_bound_meV_per_atom": 34.7, "ideal_switching_field_upper_bound_MV_per_cm": 1171, "its_components_along_the_axes_μC_per_cm2": {"b": -1.4}, "quanta_between_branches_μC_per_cm2": {"b": 71.9}, "shifts_along_the_polarisation_Å": {"Sr": -0.38, "Ca": 0.38, "O1": -0.37, "O2": 0.37}, "reference_band_gap_eV": 3.62, "reference_energy_above_the_crystal_meV_per_atom": 34.7, "reference_structure": {"space_group": "C2/m", "cell": {"a": 7.563, "b": 3.396, "c": 6.839, "beta": 117.67}, "sites": [["Sr", "2a", 0, 0, 0], ["Ca", "2c", 0, 0, 0.5], ["O", "4i", 0.3835, 0, 0.1974], ["O", "4i", 0.3945, 0, 0.6719]]}}, "ground_state": {"method": "r²SCAN", "program": "dft", "energy_above_hull_meV_per_atom": 18, "magnetic_order": "none"}, "notes_on_the_results": {"notes": ["The shifts of the crystal's sites run from the reference to the crystal, and are measured from the mean of the O atoms. The largest shift in any direction is 0.46 Å, of O.", "The path has a hump, 63% of the way from the crystal to the reference. It may be far smaller or absent on a better path, and another route could be easier. Without the hump, the barrier would be the reference's own height.", "The path has a gap at every point that was calculated."]}, "run_times": {"this_property": ["r²SCAN relaxation, 2 runs (6 atoms, 120 k-points): 7 s (2 steps) and 36 s (12 steps) on 4 vCPUs (Intel Xeon).", "r²SCAN single point (6 atoms, 480 k-points): 9 s on 4 vCPUs (Intel Xeon).", "r²SCAN single point with band energies, 3 runs (6 atoms, 120 k-points): from 4 s (bands at 30 k-points) to 7 s (bands at 223 k-points) on 4 vCPUs (Intel Xeon), summing to 15 s.", "r²SCAN single point with Berry-phase polarisation, 7 runs (6 atoms, 8×8×8 k-mesh): 23 to 31 s each on 4 vCPUs, summing to 3.3 min.", "Together these used 18 vCPU-minutes."]}}